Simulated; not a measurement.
{"formula": "Th2S3", "space_group": "Pnma", "property": "relaxed structure and ground state", "method": {"name": "r²SCAN", "program": "VASP 6.6.1", "in_general": "The crystal is relaxed with density functional theory in VASP, a plane-wave PAW code, using r²SCAN, a meta-GGA functional, with spin. DFT starts from a learned potential's guess (PET-MAD or PET-OMat) where that lies near the starting structure, and from the starting structure too where the guess goes far. A few collinear magnetic orders are tried wherever a moment survives, and the relaxation keeps the starting symmetry unless such an order lowers it. All this is at 0 K, for perfectly ordered crystals, without zero-point energy, spin–orbit coupling, a Hubbard U or long-range dispersion forces. VASP gives the energies, forces and stresses, and our own optimiser moves the atoms and the cell, with the stress corrected for the finite cutoff.", "caveats": ["The ground state's runs didn't search the filling of the open d or f shell, so a state of lower energy, perhaps with a gap, may have been missed."]}, "notes": ["Thorium has no stable isotope, so this crystal is radioactive."], "values": {"volume_Å3_per_atom": 23.51, "density_g_per_cm3": 7.91, "formation_energy_eV_per_atom": -2.23, "cohesive_energy_eV_per_atom": 6.36, "band_gap_eV": 0.0, "magnetic_order": "ferromagnetic", "net_spin_moment_μB_per_formula_unit": 0.26, "largest_atomic_spin_moment_μB": 0.05}, "structure": {"cell": {"a": 10.879, "b": 3.931, "c": 10.995}, "sites": [["Th", "4c", 0.0187, 0.25, 0.1835], ["Th", "4c", 0.1957, 0.25, 0.5144], ["S", "4c", 0.1244, 0.25, 0.9442], ["S", "4c", 0.2815, 0.25, 0.2019], ["S", "4c", 0.4469, 0.25, 0.8762]], "relaxed_in": "r²SCAN", "starting_structure": "a calculated one from the Materials Project", "before_relaxation": {"space_group": "Pnma", "cell": {"a": 10.877, "b": 3.933, "c": 10.972}, "sites": [["Th", "4c", 0.0184, 0.25, 0.1841], ["Th", "4c", 0.1953, 0.25, 0.5145], ["S", "4c", 0.1241, 0.25, 0.9446], ["S", "4c", 0.2811, 0.25, 0.2023], ["S", "4c", 0.4469, 0.25, 0.8764]]}}, "notes_on_the_results": {"notes": ["Relaxed Th₂S₃: space group Pnma, 20 atoms in the primitive cell, 23.51 Å³ per atom, 7.91 g/cm³", "Neighbours: Th1 has 7 S (5 at 2.87 and 2 at 2.91 Å) and 2 Th at 3.93 Å. Th2 has 8 S (7 at 2.86 to 2.96 and 1 at 3.56 Å). S1 has 5 Th (3 at 2.87 and 2 at 2.88 Å). S2 has 5 Th (2 at 2.86, 2 at 2.87 and 1 at 3.56 Å). S3 has 5 Th (2 at 2.91, 2 at 2.93 and 1 at 2.96 Å).", "Formation energy: −2.230 eV per atom, from fcc Th (space group Fm-3m) and orthorhombic S₈ (space group Fddd).", "Cohesive energy: 6.36 eV per atom, from free atoms. The elements' own are Th 5.92, S 2.93. These all leave out spin–orbit coupling, which usually lowers a free atom's energy more than a bound one's, and so would probably lower the crystal's cohesive energy. Th's measured enthalpy of sublimation is 6.2 eV (the OECD NEA's Chemical Thermodynamics). The method's error in an element's own can carry over to a compound's.", "Magnetism: undecided, since no order with opposed spins was tried. The results here are for parallel spins, which make it ferromagnetic, with a net moment of 0.26 μB per formula unit (μ₀M = 0.025 T). The pairs that S bridges at over 140° are Th–S–Th at 5.63 Å (158°) and 5.70 Å (154 to 165°). The moments within atomic spheres, whose radii are about 0.4 of each atom's shortest bond and so grow with it, are Th1 0.05, Th2 0.03 μB. DFT often gives a metal weak moments that the real one lacks, so these may not be real.", "This is the lowest state found from two collinear starts. On the structure relaxed from parallel spins, rougher runs with fewer k-points give the states these energies in meV per Th: parallel, 0; no moments, +2.9. With each relaxed and with the full k-points, the best other state lies 2.3 meV per Th higher.", "Band gap (r²SCAN): none, so it is a metal. The density of states at the Fermi level, averaged over about 0.1 eV, is 0.44 per eV per atom. Its spin polarisation is 24%, in favour of the minority spin."]}, "run_times": {"this_calculation": ["VASP, r²SCAN single point, 2 runs (20 atoms, light settings): 6.8 min (48 k-points) and 21 min (12 k-points, spin-polarised) on 4 vCPUs (AMD EPYC).", "VASP, r²SCAN single point, 3 runs (20 atoms): from 4.8 min (108 k-points) to 24 min (108 k-points, spin-polarised) on 16 vCPUs, summing to 51 min.", "The learned potential PET-OMat, finite-difference Hessian to precondition DFT's relaxation, 2 runs (20 atoms): 9 to 14 s each on 4 vCPUs (Intel Xeon).", "VASP, r²SCAN relaxation, 2 runs (20 atoms, 40 k-points): 14 min (2 steps) and 28 min (spin-polarised, 4 steps) on 16 vCPUs.", "VASP, r²SCAN single point with band energies (20 atoms, 108 k-points, bands at 65 k-points, spin-polarised): 31 min on 16 vCPUs (AMD EPYC).", "Together these used 35 vCPU-hours."]}}